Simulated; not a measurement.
{"formula": "RbCdPdBr6", "space_group": "C2", "property": "relaxed structure and formation energy", "method": {"name": "r²SCAN+rVV10", "program": "dft"}, "notes": ["A learned potential took the relaxation's first steps, and DFT finished it. No distortion of lower symmetry was looked for, except any that an order of spins or orbitals brings, so the crystal may be unstable against one.", "The hull is built from a list of measured and predicted phases of these elements, in the same method. Most of those were relaxed by a learned potential and then loosely by DFT, which in a few left the potential's cell as it was.", "In our tests the cohesive energies of 22 transition metals missed by 0.4 eV per atom on average, and a compound carries its elements' errors in proportion.", "A label such as Br1 counts that element's sites, in the structure's order.", "The formation energy is relative to bcc Rb, hcp Cd, fcc Pd (ferromagnetic in r²SCAN+rVV10, unlike the real metal; the moments lower that metal by about 10 meV per Pd atom) and solid Br₂.", "Our list of phases has no other structure of this formula, so none was compared.", "Its gap is called direct or indirect in the zone of the magnetic cell, which is twice as large as the crystal's primitive cell and folds its bands.", "Without a U, the gap in r²SCAN+rVV10 of a compound with moments on an open d shell can be several times too narrow.", "r²SCAN+rVV10 can choose the wrong magnetic order, or give one to a crystal that really has none."], "caution": "Some of these results are doubtful; see the notes after them.", "values": {"formation_energy_eV_per_atom": -0.903, "energy_above_hull_meV_per_atom": 88, "cohesive_energy_eV_per_atom": 2.63, "band_gap_eV": 0.74, "gap_is_direct": false, "least_direct_gap_eV": 0.78, "density_g_per_cm3": 4.26, "volume_Å3_per_atom": 33.97, "magnetic_order": "antiferromagnetic", "kind_of_order_is_decided_in_this_method": false, "net_moment_μB_per_formula_unit": 0.0, "dimensions_of_bonding": 3, "is_polar": true, "nearest_neighbours_Å": {"Pd–Br": 2.48, "Cd–Br": 2.69, "Rb–Br": 3.35}, "neighbours": {"Rb": "6 Br (2 at 3.35 and 4 at 3.38 Å) [RbBr₆ octahedron, angles 77 to 105°]", "Cd": "6 Br (2 at 2.69 and 4 at 2.80 Å) [CdBr₆ octahedron, angles 76 to 107°]", "Pd": "6 Br (2 at 2.48, 2 at 2.49 and 2 at 2.74 Å) [PdBr₆ octahedron, uneven bonds, angles 87 to 96°]", "Br1": "1 Pd at 2.48 Å, 1 Cd at 2.80 Å (Pd–Br–Cd 98°) and 1 Rb at 3.35 Å", "Br2": "1 Pd at 2.49 Å, 1 Cd at 2.80 Å (Pd–Br–Cd 96°) and 1 Rb at 3.38 Å", "Br3": "1 Cd at 2.69 Å, 1 Pd at 2.74 Å (Cd–Br–Pd 93°) and 1 Rb at 3.38 Å"}, "shortest_distances_of_other_pairs_Å": {"Cd–Pd": 3.95}, "lowest_mixture_of_other_formulas": [{"formula": "Rb2PdBr6", "space_group": "Fm-3m", "share_of_atoms": 0.5, "formation_energy_eV_per_atom": -1.149, "structure_is_from": "the Materials Project"}, {"formula": "CdBr2", "space_group": "P6_3mc", "share_of_atoms": 0.333, "formation_energy_eV_per_atom": -1.048, "structure_is_from": "the Materials Project"}, {"formula": "PdBr2", "space_group": "P2_1/c", "share_of_atoms": 0.167, "formation_energy_eV_per_atom": -0.4, "structure_is_by_analogy": true}], "energy_above_that_mixture_meV_per_atom": 88}, "structure": {"cell": {"a": 7.084, "b": 11.484, "c": 7.527, "beta": 93.11}, "sites": [["Rb", "2a", 0, 0, 0], ["Cd", "2b", 0, 0.6743, 0.5], ["Pd", "2b", 0, 0.3261, 0.5], ["Br", "4c", 0.1407, 0.4815, 0.6931], ["Br", "4c", 0.1711, 0.1781, 0.6902], ["Br", "4c", 0.2066, 0.8131, 0.7224]], "relaxed_in": "r²SCAN+rVV10", "before_relaxation": {"source": "a calculated one from the Alexandria database", "space_group": "C2", "cell": {"a": 7.263, "b": 11.794, "c": 7.692, "beta": 92.72}, "sites": [["Rb", "2a", 0, 0, 0], ["Cd", "2b", 0, 0.6764, 0.5], ["Pd", "2b", 0, 0.3306, 0.5], ["Br", "4c", 0.1328, 0.4843, 0.6915], ["Br", "4c", 0.1687, 0.1859, 0.6881], ["Br", "4c", 0.2044, 0.8132, 0.7183]]}}, "notes_on_the_results": {"notes": ["Through its 6 Br, Cd shares edges with 3 Pd. Through its 6 Br, Pd shares edges with 3 Cd. That count leaves out Rb.", "The magnetic order is undecided, since the lowest states are too close to rank with confidence.", "The gap depends on the order: in r²SCAN+rVV10 and on the same k-points, another state, with a net moment of 1.0 μB per formula unit, has a gap that is 0.07 eV narrower."], "on_the_method": {"known_error": "On compounds with a large volume per atom in our tests, it missed measured formation enthalpies by 0.06 eV per atom and volumes by 1.7% on average. Its competing phases and elements may have used any of our builds. Put on one zero, their energies agreed within 0.13 meV per atom in nine of ten, but about one magnetic run in fifty ended in another state."}}, "run_times": {"relaxation_and_ground_state": ["The learned potential PET-MAD, first guess at the structure, which DFT may not use (9 atoms): 11 s on 4 vCPUs (Intel Xeon).", "r²SCAN+rVV10 single point, 6 runs (9 atoms): from 10 s (45 k-points, light settings) to 47 s (32 k-points, spin-polarised) on 4 vCPUs (Intel Xeon), summing to 2.3 min.", "r²SCAN+rVV10 single point, 8 runs (spin-polarised): from 12 s (18 atoms, 24 k-points, light settings) to 57 s (18 atoms, 90 k-points) on 16 vCPUs (Intel Xeon), summing to 3.1 min.", "r²SCAN+rVV10 relaxation (9 atoms, 60 k-points, spin-polarised, 8 steps): 31 s on 16 vCPUs (Intel Xeon).", "r²SCAN+rVV10 single point with band energies, 2 runs (18 atoms, 90 k-points, spin-polarised): 90 s (bands at 37 k-points) and 1.8 min (bands at 131 k-points) on 16 vCPUs (Intel Xeon).", "Together these used 2.0 vCPU-hours."]}}